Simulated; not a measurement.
{"formula": "SrFe2P4", "space_group": "I4/mmm", "property": "altermagnetism and spin splitting", "method": {"name": "r²SCAN", "program": "dft", "known_error": "Its classing of a given order agreed with a second analysis for all 137 antiferromagnets in our tests, so it is as sure as the calculated order and structure."}, "notes": ["In the calculated order, spins are opposed in half of the Fe–Fe pairs at 2.66 Å. The real crystal's pattern can be another.", "The remaining notes are on the crystal's structure and ground state.", "r²SCAN puts the magnetic metals Cr, Fe and Co too low in energy beside many of their compounds, so one that has been made can seem unstable, most of all where that element is among its competing phases."], "caution": "The crystal's structure or ground state is in some doubt; see the notes after the results.", "values": {"is_altermagnet": false, "largest_spin_moment_within_a_sphere_μB": 0.6}, "structure": {"cell": {"a": 6.619, "c": 5.319}, "sites": [["Sr", "2a", 0, 0, 0], ["Fe", "4d", 0, 0.5, 0.25], ["P", "8j", 0.2545, 0.5, 0]], "relaxed_in": "r²SCAN", "starting_structure": "a calculated one from the Alexandria database"}, "ground_state": {"method": "r²SCAN", "program": "dft", "energy_above_hull_meV_per_atom": 98, "magnetic_order": "antiferromagnetic"}, "notes_on_the_results": {"notes": ["It isn't an altermagnet, since a translation takes one spin's atoms to the other's, which makes the two spins' bands the same at every k-point. None of the orders that were searched is one.", "The remaining notes are on the crystal's structure and ground state.", "DFT often gives a metal weak moments that the real one lacks, so this one's may not be real.", "In its magnetic order, a distortion strains the crystal by up to 0.3% and shifts atoms by up to 0.02 Å, which is averaged out in the structure that is given."]}}